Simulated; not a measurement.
{"formula": "AgBiSnTe3", "space_group": "P2_1/m", "property": "refractive index and optical absorption", "method": {"name": "r²SCAN with spin–orbit coupling, by independent particles, with the shift that would give HSE06's gap without the coupling, and without excitons, local fields or phonons", "program": "dft", "known_error": "In our tests it missed 15 measured gaps of compounds of Tl, Pb or Bi by 0.4 eV on average, mostly too low, and eight refractive indices were 4% too high."}, "notes": ["Each transition is smeared by 0.1 eV, which limits how well an onset is placed.", "The remaining notes are on the crystal's structure and ground state.", "The ground state's two gaps alone don't show whether spin–orbit coupling has inverted the bands.", "r²SCAN+rVV10 puts Cu's and Ag's filled d levels too high, so such a compound's gap is typically 0.6 to 1.1 eV too narrow, and can close.", "With spin–orbit coupling a gap in r²SCAN+rVV10 is usually too narrow, unless the bands are inverted, so it needn't be nearer the real one than the gap without."], "values": {"refractive_index_at_long_wavelengths": 5.43, "electronic_permittivity": 29.5, "refractive_index_at_589_nm": 4.08, "refractive_index_at_589_nm_by_polarisation": {"along b": 4.01, "at 5° from a": 3.36, "nearly perpendicular to the ab plane": 5.04}, "birefringence_at_long_wavelengths": 1.401, "birefringence_at_589_nm": 1.683, "abbe_number": null, "onset_of_direct_absorption_at_1_per_μm_eV": 0.86, "onset_above_band_gap_eV": 0.23, "onset_of_direct_absorption_at_10_per_μm_eV": 0.91, "direct_absorption_at_589_nm_per_μm": 72, "efficiency_of_an_ideal_solar_cell_0.5_μm_thick_by_direct_absorption_percent": 17.1}, "structure": {"cell": {"a": 8.696, "b": 4.34, "c": 9.998, "beta": 101.58}, "sites": [["Ag", "2e", 0.0698, 0.25, 0.0822], ["Bi", "2e", 0.6797, 0.25, 0.6425], ["Sn", "2e", 0.1999, 0.25, 0.7872], ["Te", "2e", 0.0738, 0.25, 0.3644], ["Te", "2e", 0.5838, 0.25, 0.3352], ["Te", "2e", 0.729, 0.25, 0.9814]], "relaxed_in": "r²SCAN+rVV10", "starting_structure": "a calculated one from the Alexandria database"}, "ground_state": {"method": "r²SCAN+rVV10", "program": "dft", "energy_above_hull_meV_per_atom": 58, "magnetic_order": "none"}, "notes_on_the_results": {"notes": ["Every transition is moved up by 0.26 eV, which without the coupling would make the least direct gap 1.15 eV, as in HSE06. The coupling narrows r²SCAN's least direct gap by 0.29 eV, to 0.60 eV, which the shift makes 0.86 eV. It narrows r²SCAN's band gap by 0.26 eV, and the same change turns the 0.89 eV in HSE06 into 0.63 eV.", "All polarisations reach 1 per μm together, at 0.86 eV.", "Up to 8 eV, the mean ε₂, smoothed by 0.1 eV, has a peak of 39 at 1.4 eV.", "Light of 589 nm lies above the direct gap, so the index there is the real part of a complex one, which we haven't tested and which can change fast with the wavelength. The mean index doesn't rise from 656 nm to 486, where it is 4.33 and 3.38, so it has no Abbe number.", "Sunlight (AM1.5G) offers 61.3 mA/cm² above the band gap of 0.63 eV, of which a film 500 nm thick on a mirror, with no reflection at its front, absorbs 52.2 by direct transitions. With only the radiative loss of a perfect absorber with that gap, a film's efficiency would be 17.1%.", "Without the coupling, by the same functional and shift, absorption would reach 1 per μm at 1.15 eV, which is 0.26 eV above its band gap of 0.89 eV; the spread between polarisations would be 0.14 eV; at 589 nm the absorption would be 89 per μm and the index 4.52; a film's efficiency would be 23.2%."]}, "run_times": {"this_property": ["r²SCAN single point, 2 runs (12 atoms): 11 s (30 k-points) and 23 s (100 k-points) on 4 vCPUs (AMD EPYC).", "r²SCAN single point with band energies, 4 runs (12 atoms, 72 k-points): from 11 s (bands at 30 k-points) to 20 s (bands at 75 k-points) on 16 vCPUs (AMD EPYC), summing to 62 s.", "HSE06 single point with band energies (12 atoms, 48 k-points, bands at 10 k-points): 50 s on 16 vCPUs (AMD EPYC).", "HSE06 single point (12 atoms, 48 k-points): 41 s on 16 vCPUs (AMD EPYC).", "r²SCAN+SOC single point with band energies (12 atoms, 36 k-points, with a search for the band edges over many further k-points): 24 s on 16 vCPUs (AMD EPYC).", "r²SCAN+SOC ground state and band symmetries (12 atoms, 96 k-points): 2.8 min on 16 vCPUs (AMD EPYC).", "r²SCAN+SOC single point with independent-particle optics (12 atoms, 80 k-points, 640-point k-mesh for the optics, 322 bands): 9.9 min on 16 vCPUs (AMD EPYC).", "r²SCAN single point with independent-particle optics (12 atoms, 80 k-points, 640-point k-mesh for the optics, 161 bands): 58 s on 16 vCPUs (AMD EPYC).", "r²SCAN single point with independent-particle optics (12 atoms, 96 k-points, 48-point k-mesh for the optics, 161 bands, k·p interpolation between the k-points): 2.1 min on 4 vCPUs (AMD EPYC).", "Together these used 4.6 vCPU-hours."]}}